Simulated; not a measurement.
{"series": "A film of tetragonal (P4mm) PbZr₀.₅Ti₀.₅O₃ (001), 17 cation planes thick, at the polar bulk's lattice, between Pd(001) electrodes", "what_changes": "the film's endings", "about": "These values are gathered from the members' own records, and the series may have further members that aren't given here. A pair of members is compared in the methods that have both. The methods disagree on it if two put it in opposite orders, each by more than any stated margin, and it's otherwise too close to tell if one is within that margin. Signs are counted likewise. A percentage is null where the mean size is within the margin. Agreement between methods doesn't show that they're right.", "quantities": [{"quantity": "the electron barrier at the top electrode, with the polarisation pointing towards it, with HSE06's band edges, in eV", "methods_and_checks": ["Each is a shorted, periodic stack at 0 K, relaxed in r²SCAN+rVV10 in VASP from one domain, with interfaces that the learned potential PET-MAD proposed. The other methods are single points on that structure. The electrodes are strained onto the film, by amounts and in cells that can differ between members. An alloy is one ordered arrangement. A stack with an electrode of pure Fe, Co or Ni has collinear spin, and any other has no spin, even if it's magnetic. A barrier is the distance from the Fermi level to the film's band edge, extrapolated to its outermost cations along the straight line of the electrostatic potential at its middle's atoms, whose slope is the field. In a polar (001) fluorite that line is fitted with a tail from each face, which falls to 31% a plane, so its field is the one that the middle would have without the faces' distortions. The values with HSE06's edges are r²SCAN+rVV10's, moved by HSE06's shift of the edge in the film's bulk, so for one bulk their changes are r²SCAN+rVV10's own. These ideal interfaces miss our marks against measured ones, which are rough, oxidised and full of defects. Our 52 barriers with HSE06's edges are a mean of 0.6 eV (28%) off, counting three that we couldn't calculate as wholly wrong, and their changes between electrodes 0.47 eV (94%), with 71% of signs right. In GaN the Fermi level always came out too near the valence band, by up to 1.2 eV. In our own tests, HSE06 in the whole stack differed from its edges alone by a mean of 0.15 eV, and by up to 0.7 (25%). An electrode twice as thick moved two stacks' barriers by up to 0.07 eV (3%), and Quantum ESPRESSO matched VASP's PBEsol barriers to a mean of 0.01 eV (under 1%). Faces of nearly the same energy can have very different barriers, and the search can miss a lower one. Between HfO₂, Hf₀.₅Zr₀.₅O₂ and ZrO₂ on one electrode, beyond the usual shift between those films, 30% of the barriers differed by over 0.25 eV (14% of their mean), and the worst by 2.5 eV, which can reverse the change on switching. So such a difference may come from the face that was found, and not from the film or electrode."], "members": [{"member": "ending in (Zr,Ti)O₂", "note": "It has doubts on spin.", "HSE06's edges on r²SCAN+rVV10's line-up": 0.85}, {"member": "ending in PbO", "note": "Symmetry holds its faces, which may be at a saddle point. ", "HSE06's edges on r²SCAN+rVV10's line-up": 2.33}]}, {"quantity": "the electron barrier at the top electrode, with the polarisation pointing towards it, in eV", "methods_and_checks": ["Each is a shorted, periodic stack at 0 K, relaxed in r²SCAN+rVV10 in VASP from one domain, with interfaces that the learned potential PET-MAD proposed. The other methods are single points on that structure. The electrodes are strained onto the film, by amounts and in cells that can differ between members. An alloy is one ordered arrangement. A stack with an electrode of pure Fe, Co or Ni has collinear spin, and any other has no spin, even if it's magnetic. A barrier is the distance from the Fermi level to the film's band edge, extrapolated to its outermost cations along the straight line of the electrostatic potential at its middle's atoms, whose slope is the field. In a polar (001) fluorite that line is fitted with a tail from each face, which falls to 31% a plane, so its field is the one that the middle would have without the faces' distortions. These ideal interfaces miss our marks against measured ones, which are rough, oxidised and full of defects. Our 52 barriers with HSE06's edges are a mean of 0.6 eV (28%) off, counting three that we couldn't calculate as wholly wrong, and their changes between electrodes 0.47 eV (94%), with 71% of signs right. In GaN the Fermi level always came out too near the valence band, by up to 1.2 eV. In our own tests, HSE06 in the whole stack differed from its edges alone by a mean of 0.15 eV, and by up to 0.7 (25%). An electrode twice as thick moved two stacks' barriers by up to 0.07 eV (3%), and Quantum ESPRESSO matched VASP's PBEsol barriers to a mean of 0.01 eV (under 1%). Faces of nearly the same energy can have very different barriers, and the search can miss a lower one. Between HfO₂, Hf₀.₅Zr₀.₅O₂ and ZrO₂ on one electrode, beyond the usual shift between those films, 30% of the barriers differed by over 0.25 eV (14% of their mean), and the worst by 2.5 eV, which can reverse the change on switching. So such a difference may come from the face that was found, and not from the film or electrode."], "members": [{"member": "ending in (Zr,Ti)O₂", "note": "It has doubts on spin.", "r²SCAN+rVV10": 0.55, "PBEsol": 0.37, "LDA": 0.33, "RPBE": 0.4, "TASK": 0.68}, {"member": "ending in PbO", "note": "Symmetry holds its faces, which may be at a saddle point. ", "r²SCAN+rVV10": 2.02, "PBEsol": 1.78, "LDA": 1.72, "RPBE": 1.82, "TASK": 2.34}], "agreement": {"margin": 0.05, "all methods": {"on_each_member's_sign": {"agree": 2, "disagree": 0}, "on_each_pair's_order": {"agree": 1, "disagree": 0}}, "PBEsol against r²SCAN+rVV10": {"on_each_member's_sign": {"agree": 2, "disagree": 0}, "on_each_pair's_order": {"agree": 1, "disagree": 0}, "mean_absolute_difference_as_percent_of_the_mean_size": 16.3, "mean_absolute_difference_in_changes_between_members_as_percent_of_their_mean_size": 4.1}, "LDA against r²SCAN+rVV10": {"on_each_member's_sign": {"agree": 2, "disagree": 0}, "on_each_pair's_order": {"agree": 1, "disagree": 0}, "mean_difference": -0.26, "mean_absolute_difference_as_percent_of_the_mean_size": 20.2, "mean_absolute_difference_in_changes_between_members_as_percent_of_their_mean_size": 5.4}, "RPBE against r²SCAN+rVV10": {"on_each_member's_sign": {"agree": 2, "disagree": 0}, "on_each_pair's_order": {"agree": 1, "disagree": 0}, "mean_difference": -0.175, "mean_absolute_difference_as_percent_of_the_mean_size": 13.6, "mean_absolute_difference_in_changes_between_members_as_percent_of_their_mean_size": 3.4}, "TASK against r²SCAN+rVV10": {"on_each_member's_sign": {"agree": 2, "disagree": 0}, "on_each_pair's_order": {"agree": 1, "disagree": 0}, "mean_difference": 0.225, "mean_absolute_difference_as_percent_of_the_mean_size": 17.5, "mean_absolute_difference_in_changes_between_members_as_percent_of_their_mean_size": 12.9}}}, {"quantity": "the electron barrier at the top electrode, with the polarisation pointing away from it, with HSE06's band edges, in eV", "methods_and_checks": ["Each is a shorted, periodic stack at 0 K, relaxed in r²SCAN+rVV10 in VASP from one domain, with interfaces that the learned potential PET-MAD proposed. The other methods are single points on that structure. The electrodes are strained onto the film, by amounts and in cells that can differ between members. An alloy is one ordered arrangement. A stack with an electrode of pure Fe, Co or Ni has collinear spin, and any other has no spin, even if it's magnetic. A barrier is the distance from the Fermi level to the film's band edge, extrapolated to its outermost cations along the straight line of the electrostatic potential at its middle's atoms, whose slope is the field. In a polar (001) fluorite that line is fitted with a tail from each face, which falls to 31% a plane, so its field is the one that the middle would have without the faces' distortions. The values with HSE06's edges are r²SCAN+rVV10's, moved by HSE06's shift of the edge in the film's bulk, so for one bulk their changes are r²SCAN+rVV10's own. These ideal interfaces miss our marks against measured ones, which are rough, oxidised and full of defects. Our 52 barriers with HSE06's edges are a mean of 0.6 eV (28%) off, counting three that we couldn't calculate as wholly wrong, and their changes between electrodes 0.47 eV (94%), with 71% of signs right. In GaN the Fermi level always came out too near the valence band, by up to 1.2 eV. In our own tests, HSE06 in the whole stack differed from its edges alone by a mean of 0.15 eV, and by up to 0.7 (25%). An electrode twice as thick moved two stacks' barriers by up to 0.07 eV (3%), and Quantum ESPRESSO matched VASP's PBEsol barriers to a mean of 0.01 eV (under 1%). Faces of nearly the same energy can have very different barriers, and the search can miss a lower one. Between HfO₂, Hf₀.₅Zr₀.₅O₂ and ZrO₂ on one electrode, beyond the usual shift between those films, 30% of the barriers differed by over 0.25 eV (14% of their mean), and the worst by 2.5 eV, which can reverse the change on switching. So such a difference may come from the face that was found, and not from the film or electrode."], "members": [{"member": "ending in (Zr,Ti)O₂", "note": "It has doubts on spin.", "HSE06's edges on r²SCAN+rVV10's line-up": 2.03}, {"member": "ending in PbO", "note": "Symmetry holds its faces, which may be at a saddle point. ", "HSE06's edges on r²SCAN+rVV10's line-up": 2.08}]}, {"quantity": "the electron barrier at the top electrode, with the polarisation pointing away from it, in eV", "methods_and_checks": ["Each is a shorted, periodic stack at 0 K, relaxed in r²SCAN+rVV10 in VASP from one domain, with interfaces that the learned potential PET-MAD proposed. The other methods are single points on that structure. The electrodes are strained onto the film, by amounts and in cells that can differ between members. An alloy is one ordered arrangement. A stack with an electrode of pure Fe, Co or Ni has collinear spin, and any other has no spin, even if it's magnetic. A barrier is the distance from the Fermi level to the film's band edge, extrapolated to its outermost cations along the straight line of the electrostatic potential at its middle's atoms, whose slope is the field. In a polar (001) fluorite that line is fitted with a tail from each face, which falls to 31% a plane, so its field is the one that the middle would have without the faces' distortions. These ideal interfaces miss our marks against measured ones, which are rough, oxidised and full of defects. Our 52 barriers with HSE06's edges are a mean of 0.6 eV (28%) off, counting three that we couldn't calculate as wholly wrong, and their changes between electrodes 0.47 eV (94%), with 71% of signs right. In GaN the Fermi level always came out too near the valence band, by up to 1.2 eV. In our own tests, HSE06 in the whole stack differed from its edges alone by a mean of 0.15 eV, and by up to 0.7 (25%). An electrode twice as thick moved two stacks' barriers by up to 0.07 eV (3%), and Quantum ESPRESSO matched VASP's PBEsol barriers to a mean of 0.01 eV (under 1%). Faces of nearly the same energy can have very different barriers, and the search can miss a lower one. Between HfO₂, Hf₀.₅Zr₀.₅O₂ and ZrO₂ on one electrode, beyond the usual shift between those films, 30% of the barriers differed by over 0.25 eV (14% of their mean), and the worst by 2.5 eV, which can reverse the change on switching. So such a difference may come from the face that was found, and not from the film or electrode."], "members": [{"member": "ending in (Zr,Ti)O₂", "note": "It has doubts on spin.", "r²SCAN+rVV10": 1.73, "PBEsol": 1.46, "LDA": 1.41, "RPBE": 1.52, "TASK": 2.06}, {"member": "ending in PbO", "note": "Symmetry holds its faces, which may be at a saddle point. ", "r²SCAN+rVV10": 1.78, "PBEsol": 1.56, "LDA": 1.51, "RPBE": 1.61, "TASK": 2.09}], "agreement": {"margin": 0.05, "all methods": {"on_each_member's_sign": {"agree": 2, "disagree": 0}, "on_each_pair's_order": {"agree": 0, "disagree": 0, "too_close_to_tell": 1}}, "PBEsol against r²SCAN+rVV10": {"on_each_member's_sign": {"agree": 2, "disagree": 0}, "on_each_pair's_order": {"agree": 0, "disagree": 0, "too_close_to_tell": 1}, "mean_difference": -0.245, "mean_absolute_difference_as_percent_of_the_mean_size": 14.0, "mean_absolute_difference_in_changes_between_members_as_percent_of_their_mean_size": 100.0}, "LDA against r²SCAN+rVV10": {"on_each_member's_sign": {"agree": 2, "disagree": 0}, "on_each_pair's_order": {"agree": 0, "disagree": 0, "too_close_to_tell": 1}, "mean_difference": -0.295, "mean_absolute_difference_as_percent_of_the_mean_size": 16.8, "mean_absolute_difference_in_changes_between_members_as_percent_of_their_mean_size": 100.0}, "RPBE against r²SCAN+rVV10": {"on_each_member's_sign": {"agree": 2, "disagree": 0}, "on_each_pair's_order": {"agree": 0, "disagree": 0, "too_close_to_tell": 1}, "mean_difference": -0.19, "mean_absolute_difference_as_percent_of_the_mean_size": 10.8, "mean_absolute_difference_in_changes_between_members_as_percent_of_their_mean_size": 80.0}, "TASK against r²SCAN+rVV10": {"on_each_member's_sign": {"agree": 2, "disagree": 0}, "on_each_pair's_order": {"agree": 0, "disagree": 0, "too_close_to_tell": 1}, "mean_difference": 0.32, "mean_absolute_difference_as_percent_of_the_mean_size": 18.2, "mean_absolute_difference_in_changes_between_members_as_percent_of_their_mean_size": 40.0}}}, {"quantity": "the upward polarisation in the film's middle, as a share of the bulk's at the same strain, after relaxing from the upward state", "methods_and_checks": ["Each is a shorted, periodic stack at 0 K, relaxed in r²SCAN+rVV10 in VASP from one domain, with interfaces that the learned potential PET-MAD proposed. The other methods are single points on that structure. The electrodes are strained onto the film, by amounts and in cells that can differ between members. An alloy is one ordered arrangement. A stack with an electrode of pure Fe, Co or Ni has collinear spin, and any other has no spin, even if it's magnetic. The barriers' changes on switching also miss our mark. Eight are a mean of 0.7 eV (130%) from measured ones, which is worse than guessing no change. SrRuO₃'s screening length on BaTiO₃ is 2.1 and 3.4 times two measured ones. An electrode twice as thick moved two stacks' changes by 0.05 eV (14 and 10%). Faces of nearly the same energy can have very different barriers, and the search can miss a lower one. Between HfO₂, Hf₀.₅Zr₀.₅O₂ and ZrO₂ on one electrode, beyond the usual shift between those films, 30% of the barriers differed by over 0.25 eV (14% of their mean), and the worst by 2.5 eV, which can reverse the change on switching. So such a difference may come from the face that was found, and not from the film or electrode."], "members": [{"member": "ending in (Zr,Ti)O₂", "note": "It has doubts on spin.", "r²SCAN+rVV10": 0.91}, {"member": "ending in PbO", "note": "Symmetry holds its faces, which may be at a saddle point. ", "r²SCAN+rVV10": 1.03}]}, {"quantity": "the top electrode's electron barrier with the polarisation pointing away from it, less that with it pointing towards it, in eV", "methods_and_checks": ["Each is a shorted, periodic stack at 0 K, relaxed in r²SCAN+rVV10 in VASP from one domain, with interfaces that the learned potential PET-MAD proposed. The other methods are single points on that structure. The electrodes are strained onto the film, by amounts and in cells that can differ between members. An alloy is one ordered arrangement. A stack with an electrode of pure Fe, Co or Ni has collinear spin, and any other has no spin, even if it's magnetic. A barrier is the distance from the Fermi level to the film's band edge, extrapolated to its outermost cations along the straight line of the electrostatic potential at its middle's atoms, whose slope is the field. In a polar (001) fluorite that line is fitted with a tail from each face, which falls to 31% a plane, so its field is the one that the middle would have without the faces' distortions. A cubic electrode on a perovskite starts from one registry in both polarities, and otherwise each polarity has its own lowest interfaces. A change in their bonding can outweigh the imperfect screening, and reverse the sign. The barriers' changes on switching also miss our mark. Eight are a mean of 0.7 eV (130%) from measured ones, which is worse than guessing no change. SrRuO₃'s screening length on BaTiO₃ is 2.1 and 3.4 times two measured ones. An electrode twice as thick moved two stacks' changes by 0.05 eV (14 and 10%). Faces of nearly the same energy can have very different barriers, and the search can miss a lower one. Between HfO₂, Hf₀.₅Zr₀.₅O₂ and ZrO₂ on one electrode, beyond the usual shift between those films, 30% of the barriers differed by over 0.25 eV (14% of their mean), and the worst by 2.5 eV, which can reverse the change on switching. So such a difference may come from the face that was found, and not from the film or electrode."], "members": [{"member": "ending in (Zr,Ti)O₂", "note": "It has doubts on spin.", "r²SCAN+rVV10": 1.18, "PBEsol": 1.08, "LDA": 1.09, "RPBE": 1.12, "TASK": 1.38}, {"member": "ending in PbO", "note": "Symmetry holds its faces, which may be at a saddle point. "}]}, {"quantity": "the top electrode's effective screening length, in Å", "methods_and_checks": ["Each is a shorted, periodic stack at 0 K, relaxed in r²SCAN+rVV10 in VASP from one domain, with interfaces that the learned potential PET-MAD proposed. The other methods are single points on that structure. The electrodes are strained onto the film, by amounts and in cells that can differ between members. An alloy is one ordered arrangement. A stack with an electrode of pure Fe, Co or Ni has collinear spin, and any other has no spin, even if it's magnetic. A barrier is the distance from the Fermi level to the film's band edge, extrapolated to its outermost cations along the straight line of the electrostatic potential at its middle's atoms, whose slope is the field. In a polar (001) fluorite that line is fitted with a tail from each face, which falls to 31% a plane, so its field is the one that the middle would have without the faces' distortions. The effective screening length is ε₀ times the barrier's change on switching, over the displacement field's. A cubic electrode on a perovskite starts from one registry in both polarities, and otherwise each polarity has its own lowest interfaces. A change in their bonding can outweigh the imperfect screening, and reverse the sign. The barriers' changes on switching also miss our mark. Eight are a mean of 0.7 eV (130%) from measured ones, which is worse than guessing no change. SrRuO₃'s screening length on BaTiO₃ is 2.1 and 3.4 times two measured ones. An electrode twice as thick moved two stacks' changes by 0.05 eV (14 and 10%). Faces of nearly the same energy can have very different barriers, and the search can miss a lower one. Between HfO₂, Hf₀.₅Zr₀.₅O₂ and ZrO₂ on one electrode, beyond the usual shift between those films, 30% of the barriers differed by over 0.25 eV (14% of their mean), and the worst by 2.5 eV, which can reverse the change on switching. So such a difference may come from the face that was found, and not from the film or electrode."], "members": [{"member": "ending in (Zr,Ti)O₂", "note": "It has doubts on spin.", "r²SCAN+rVV10": 0.07}, {"member": "ending in PbO", "note": "Symmetry holds its faces, which may be at a saddle point. "}]}, {"quantity": "the field along the polarisation, in MV/cm", "methods_and_checks": ["Each is a shorted, periodic stack at 0 K, relaxed in r²SCAN+rVV10 in VASP from one domain, with interfaces that the learned potential PET-MAD proposed. The other methods are single points on that structure. The electrodes are strained onto the film, by amounts and in cells that can differ between members. An alloy is one ordered arrangement. A stack with an electrode of pure Fe, Co or Ni has collinear spin, and any other has no spin, even if it's magnetic. A barrier is the distance from the Fermi level to the film's band edge, extrapolated to its outermost cations along the straight line of the electrostatic potential at its middle's atoms, whose slope is the field. In a polar (001) fluorite that line is fitted with a tail from each face, which falls to 31% a plane, so its field is the one that the middle would have without the faces' distortions. A cubic electrode on a perovskite starts from one registry in both polarities, and otherwise each polarity has its own lowest interfaces. A change in their bonding can outweigh the imperfect screening, and reverse the sign. The barriers' changes on switching also miss our mark. Eight are a mean of 0.7 eV (130%) from measured ones, which is worse than guessing no change. SrRuO₃'s screening length on BaTiO₃ is 2.1 and 3.4 times two measured ones. An electrode twice as thick moved two stacks' changes by 0.05 eV (14 and 10%). Faces of nearly the same energy can have very different barriers, and the search can miss a lower one. Between HfO₂, Hf₀.₅Zr₀.₅O₂ and ZrO₂ on one electrode, beyond the usual shift between those films, 30% of the barriers differed by over 0.25 eV (14% of their mean), and the worst by 2.5 eV, which can reverse the change on switching. So such a difference may come from the face that was found, and not from the film or electrode."], "members": [{"member": "ending in (Zr,Ti)O₂", "note": "It has doubts on spin.", "r²SCAN+rVV10": -3.5, "PBEsol": -3.22, "LDA": -3.23, "RPBE": -3.31, "TASK": -4.1}, {"member": "ending in PbO", "note": "Symmetry holds its faces, which may be at a saddle point. "}]}]}